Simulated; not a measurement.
{"material": "amorphous Hf₀.₆La₀.₄O₁.₈ on monolayer MoTe₂", "family": "amorphous insulators on monolayer channels", "design": {"channel": "MoTe2", "host": "Hf", "guest": "La", "share": 0.4, "nitrogen": 0}, "what": "band alignment of amorphous Hf₀.₆La₀.₄O₁.₈ and monolayer MoTe₂, as the mean of 16 stacks", "method": "A stack is periodic, with one perfect trigonal prismatic sheet of 12 formula units between the two faces of a film of the insulator. The film was melted and quenched alone by the learned potential PET-MAD, with every mass set to 25 u, and four hydrogens on each face, which extra anions balance (two H₂O in an oxide). Restraints kept it within 21 Å, the anions apart, and each hydrogen on an anion near its face. That potential, with D3's dispersion, laid the sheet on the film and set the stack's height. Then r²SCAN+rVV10 relaxed its atoms for up to about eight steps at Γ, and r²SCAN at one other k-point lined up the sheet and the film's middle by the potentials at their atoms. The insulator's edges are medians over 6 cells of the glass alone, which PET-MAD quenched and r²SCAN relaxed. They are from PBE0 with 1/ε∞ of exact exchange, in one snapshot of PET-MAD's zero-point and 300 K vibrations. The sheet is cut from the 2H crystal, as r²SCAN+rVV10 relaxes that. Its edges are the free sheet's in HSE06, each moved as spin–orbit coupling moves r²SCAN's. The code is our DFT code, but for the crystal, the spin–orbit shifts and the glass's ε∞, which are VASP's. The optical permittivity is from r²SCAN in VASP.", "check_against_measurements": {"summary": "This method failed its check, against 20 barriers for holes by photoemission on MoS₂ and WS₂ of one or more layers. A change of insulator was 1.31 eV off (root mean square), where 0.5 was allowed and predicting no change gives 1.28. The values were 1.0 eV off, and the worst, one each of TiO₂ and ZnO, 2.5 eV. Three changes of channel on silica were 0.95 eV off, against 0.57. Six conduction edges by internal photoemission were from 0.4 eV too low to 1.4 eV too high. These figures are from before hydrogen was tethered to the anions in the melt. The channel's gap, which the barrier for electrons subtracts, is unchecked, as are the density, the permittivity and the bonds.", "properties": {}}, "caveats": ["The barriers rest on the dipoles of the film's faces, which the potential and the assumed amount of hydrogen set, and the standard errors leave that out. The potential feels no long-range field, and nothing keeps a film unpolarised. So a stack's barriers are for the film's middle, between faces whose own can differ by 2 eV. An insulator that is grown on a sheet may meet it quite differently, and its screening of the sheet's gap isn't included.", "A stack has a gap if r²SCAN gives it over 0.3 eV at its one k-point. The others are averaged in, and the mean is unsound if they are the majority.", "By our own rule, a cell is partly crystallised if its cations' strongest Bragg peak is over half a perfect crystal's. Glassy ones have 0.15 to 0.4 of it, and some lie between.", "The hybrid's gaps of these glasses can miss those of real films by about 2 eV either way. Silica's is 9.9 eV against a measured 8.9 (Afanas'ev and Stesmans, 2000).", "The quick quench leaves defects in some films, such as molecules of water, or silicon with under four anions."], "percent_of_stacks_with_a_gap": 100.0, "channel_gap_ev": 1.373, "values": {"electron_barrier_ev": 2.554, "hole_barrier_ev": 1.907, "insulator_gap_ev": 5.834, "density_g_cm3": 7.774, "optical_permittivity": 4.109}, "standard_errors_of_sampling": {"electron_barrier_ev": 0.091, "hole_barrier_ev": 0.091, "insulator_gap_ev": 0.103, "density_g_cm3": 0.041, "optical_permittivity": 0.019}, "standard_deviation_between_stacks_ev": 0.279, "with_the_glass_edges_from": {"r2scan": {"electron_barrier_ev": 2.042, "hole_barrier_ev": 0.953}, "hse06": {"electron_barrier_ev": 2.42, "hole_barrier_ev": 1.64}, "dielectric_dependent_pbe0_at_rest": {"electron_barrier_ev": 2.753, "hole_barrier_ev": 1.993}}, "partly_crystallised_but_counted_with_the_rest": {"stacks": "0 of 16", "cells_of_the_glass": "0 of 6"}, "estimate_for_four_sheets": {"how": "No such stack was calculated. Four free sheets' edges are placed by the potentials at their outermost sheet's atoms, in the monolayer's line-up. They are from a 6×6 k-mesh, which can widen the gap by about 0.1 eV.", "electron_barrier_ev": 2.574, "hole_barrier_ev": 1.9, "channel_gap_ev": 1.36}, "definitions": "The barrier for holes is the channel's valence edge less the insulator's, and that for electrons is the insulator's conduction edge less the channel's. By our own rule, the glass's valence edge passes over one filled level for every 20 anions, which in oxides usually puts it 0.2 to 0.7 eV under the highest, and with nitrogen can put it further. Its conduction edge passes over up to as many empty levels that are spread over fewer than ten atoms.", "run_times": ["r²SCAN and HSE06 on the channel in our DFT code, 2 runs (3 to 12 atoms): 17 to 235 s each on 16 vCPUs (AMD EPYC, Intel Xeon).", "melt, quench and vibrations of the glass with PET-MAD, 6 runs (98 atoms): 1,473 to 1,861 s each on 4 vCPUs (AMD EPYC).", "r²SCAN relaxation of the glass in our DFT code, 6 runs (98 atoms): 194 to 507 s each on 16 vCPUs (AMD EPYC, Intel Xeon).", "levels of the glass in our DFT code, once with HSE06 and twice with dielectric-dependent PBE0, 6 runs (98 atoms): 481 to 1,260 s each on 16 vCPUs (AMD EPYC, Intel Xeon).", "melt and quench of the film with PET-MAD, 16 runs (138 atoms): 2,335 to 3,879 s each on 4 vCPUs (AMD EPYC).", "relaxation of the sheet on the film with PET-MAD and D3, 16 runs (174 atoms): 405 to 807 s each on 4 vCPUs (AMD EPYC).", "r²SCAN+rVV10 relaxation of the stack in our DFT code, 16 runs (174 atoms): 125 to 255 s each on 16 vCPUs (AMD EPYC, Intel Xeon)."]}